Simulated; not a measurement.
{"formula": "AgAlS2", "space_group": "P3m1", "property": "refractive index and optical absorption", "method": {"name": "r²SCAN by independent particles, moved to HSE06's gap, without excitons, local fields, phonons or spin–orbit coupling", "program": "dft", "known_error": "In our tests on 54 crystals with direct gaps over 1.2 eV, it missed the refractive index measured below the gap by 3% on average, while Abbe numbers were about a quarter too high, and absorption near the edge was often only half the measured."}, "notes": ["The onsets share the error of HSE06's gap. In our tests on 80 compounds of Cu or Ag, HSE06 missed the measured gap by 0.35 eV on average, and was usually too narrow.", "The remaining notes are on the crystal's structure and ground state.", "The measured crystal that matches it was made under high pressure, and may be only metastable at normal pressure.", "A real form can lie above another if it is made at high pressure or temperature. DFT can also misrank two forms, as r²SCAN puts rutile above anatase, and hcp Co above bcc.", "r²SCAN puts Cu's and Ag's filled d levels too high, so such a compound's gap is typically 0.6 to 1.1 eV too narrow, and can close."], "values": {"refractive_index_at_long_wavelengths": 2.57, "electronic_permittivity": 6.61, "refractive_index_at_589_nm": 2.72, "refractive_index_at_589_nm_by_polarisation": {"across c": 2.65, "along c": 2.86}, "birefringence_at_long_wavelengths": 0.174, "birefringence_at_589_nm": 0.211, "abbe_number": 13, "onset_of_direct_absorption_at_1_per_μm_eV": 3.0, "onset_above_band_gap_eV": 0.15, "onset_of_direct_absorption_at_10_per_μm_eV": 3.7, "direct_absorption_at_589_nm_per_μm": 0, "efficiency_of_an_ideal_solar_cell_0.5_μm_thick_by_direct_absorption_percent": 4.2}, "measured": ["Measured on AgAlS2 (chalcopyrite, I-42d): refractive index 2.3."], "structure": {"cell": {"a": 3.518, "c": 6.852}, "sites": [["Ag", "1a", 0, 0, 0], ["Al", "1b", "1/3", "2/3", 0.4651], ["S", "1a", 0, 0, 0.6461], ["S", "1c", "2/3", "1/3", 0.2613]], "relaxed_in": "r²SCAN", "starting_structure": "a measured one from the Crystallography Open Database"}, "ground_state": {"method": "r²SCAN", "program": "dft", "energy_above_hull_meV_per_atom": 74, "magnetic_order": "none"}, "notes_on_the_results": {"notes": ["Every transition is moved up by 0.54 eV, which makes the least direct gap 2.94 eV, as in HSE06. The band gap in HSE06 is 2.85 eV, and without phonons nothing is absorbed between the two.", "The transition across r²SCAN's least direct gap, at Γ, is allowed: its Kane energy 2|p|²/m is 3.6 eV, as a mean over polarisations (5.4 across c and 0.00 along c). That is summed over the 2 transitions within about 0.03 eV of the lowest.", "Some polarisation reaches 1 per μm at 2.97 eV, and at 3.45 eV all of them do, a spread of 0.48 eV. By axis, it is first reached at 2.97 eV across c and 3.45 eV along c.", "Up to 10 eV, the mean ε₂, smoothed, has peaks of 6.5 at 4.2 eV, 10 at 5.6 eV and 10 at 7.6 eV.", "Sunlight (AM1.5G) offers 2.7 mA/cm² above the band gap of 2.85 eV, of which a film 500 nm thick on a mirror, with no reflection at its front, absorbs 1.8. With only the radiative loss of a perfect absorber with that gap, a film's efficiency would be 4.2%.", "The remaining notes are on the crystal's structure and ground state.", "The crystal lies 74 meV per atom above another structure of this formula, a measured one (COD 1509153) in space group I-42d."]}, "run_times": {"this_property": ["HSE06 single point with band energies (4 atoms, 196 k-points, bands at 4 k-points): 14 s on 16 vCPUs (AMD EPYC).", "r²SCAN single point with independent-particle optics, 2 runs (4 atoms, 243 k-points): 6 s (1 k-point for the optics, 8 empty bands) and 48 s (16 empty bands) on 4 vCPUs.", "Together these used 7.3 vCPU-minutes."]}}